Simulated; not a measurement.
{"formula": "Pb2ZrF8", "space_group": "Pnma", "property": "refractive index and optical absorption", "method": {"name": "r²SCAN by independent particles, moved to HSE06's gap, without excitons, local fields, phonons or spin–orbit coupling", "program": "dft", "known_error": "In our tests on 54 crystals with direct gaps over 1.2 eV, it missed the refractive index measured below the gap by 3% on average, while Abbe numbers were about a quarter too high, and absorption near the edge was often only half the measured."}, "notes": ["The onsets share the error of HSE06's gap. In our tests on ten halides of Tl or Pb, HSE06 without spin–orbit coupling missed the measured gap by 0.3 eV on average, either way.", "In our tests on five halides of Tl or Pb, HSE06's gap with the coupling was 0.4 to 1.0 eV narrower than the measured one.", "Coordinates of k are in the reciprocal axes of the conventional cell.", "The remaining notes are on the crystal's structure and ground state.", "The gap of a halide in r²SCAN is typically 25 to 35% too narrow, by our tests.", "With spin–orbit coupling a gap in r²SCAN is usually too narrow, so it needn't be nearer the real one than the gap without."], "caution": "Some of these results are doubtful; see the notes after them.", "structure": {"cell": {"a": 9.584, "b": 5.474, "c": 11.628}, "sites": [["Pb", "4c", 0.0313, 0.25, 0.1673], ["Pb", "4c", 0.151, 0.25, 0.5601], ["Zr", "4c", 0.2587, 0.25, 0.8598], ["F", "4c", 0.3517, 0.25, 0.0262], ["F", "4c", 0.3566, 0.25, 0.6862], ["F", "8d", 0.093, 0.0183, 0.3597], ["F", "8d", 0.1421, 0.0038, 0.9622], ["F", "8d", 0.1476, 0.0093, 0.7512]], "relaxed_in": "r²SCAN", "starting_structure": "a calculated one from the Materials Project"}, "values": {"refractive_index_at_long_wavelengths": 1.76, "electronic_permittivity": 3.1, "refractive_index_at_589_nm": 1.79, "refractive_index_at_589_nm_by_polarisation": {"along a": 1.77, "along b": 1.79, "along c": 1.79}, "birefringence_at_long_wavelengths": 0.017, "birefringence_at_589_nm": 0.018, "abbe_number": 48, "onset_of_direct_absorption_at_1_per_μm_eV": 7.0, "onset_above_band_gap_eV": 0.01, "onset_of_direct_absorption_at_10_per_μm_eV": 7.01, "direct_absorption_at_589_nm_per_μm": 0, "efficiency_of_an_ideal_solar_cell_0.5_μm_thick_by_direct_absorption_percent": 0.0}, "ground_state": {"method": "r²SCAN", "program": "dft", "energy_above_hull_meV_per_atom": 4, "magnetic_order": "none"}, "notes_on_the_results": {"notes": ["Every transition is moved up by 0.93 eV, which makes the least direct gap 7.00 eV, as in HSE06. That is also its band gap, to within 0.02 eV.", "The transition across r²SCAN's least direct gap, at a point near k = (0.42, 0.43, 0), is allowed: its Kane energy 2|p|²/m is 1.63 eV, as a mean over polarisations (1.3 along a, 3.1 along b and 0.51 along c). Several states lie at each end, and the Kane energy is summed over those at one end. Another strong transition lies only 0.12 eV higher, and isn't counted.", "Up to 14 eV, the mean ε₂, smoothed by 0.1 eV, has a peak of 5.5 at 8.8 eV.", "Spin–orbit coupling, which is left out, narrows the least direct gap by 0.63 eV, and may move the onsets by as much.", "The remaining notes are on the crystal's structure and ground state.", "The ground state's band edges weren't searched for again with spin–orbit coupling, so its gap with that may be too wide."]}, "run_times": {"this_property": ["HSE06 single point with band energies (44 atoms, 8 k-points, bands at 8 k-points): 69 s on 16 vCPUs (AMD EPYC).", "r²SCAN single point with independent-particle optics (44 atoms, 45 k-points, 352 bands, k·p interpolation between the k-points): 61 s on 16 vCPUs (AMD EPYC).", "r²SCAN single point with independent-particle optics (44 atoms, 45 k-points, 1 k-point for the optics, 110 empty bands): 18 s on 16 vCPUs (AMD EPYC).", "Together these used 39 vCPU-minutes."]}}